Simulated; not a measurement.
{"formula": "ZrTiTa2", "space_group": "F-43m", "property": "plasma frequency and Fermi velocity", "method": {"name": "r²SCAN", "program": "The DFT code and BoltzTraP2 26.3.1", "known_error": "In our tests on 28 metals, its plasma frequencies missed the measured ones by 13% in the median and were mostly too high, most of all in the magnets Fe and FeSn, at 1.7 and 2.6 times the measured."}, "notes": ["BoltzTraP2 interpolated the bands from 104 irreducible k-points. The sums over the Fermi surface are at 300 K, without spin–orbit coupling. The plasma frequency is Drude's, unscreened. All electrons are taken to have one mean free path λ, which isn't calculated. Correlations that make electrons heavier are left out.", "These are the figures of the magnetic order that is given, and can change much with that order.", "The remaining notes are on the crystal's structure and ground state.", "r²SCAN can give a metal moments that are too large, or that the real one lacks, and can choose the wrong order."], "values": {"plasma_frequency_eV": 5.64, "rms_fermi_velocity_1e5_m_per_s": 4.32, "resistivity_times_mean_free_path_1e-16_ohm_m2": 7.2, "spin_polarisation_of_current_percent": 26}, "structure": {"cell": {"a": 6.735}, "sites": [["Zr", "4a", 0, 0, 0], ["Ti", "4c", 0.25, 0.25, 0.25], ["Ta", "4b", 0.5, 0.5, 0.5], ["Ta", "4d", 0.75, 0.75, 0.75]], "relaxed_in": "r²SCAN", "starting_structure": "a calculated one from the Open Quantum Materials Database"}, "ground_state": {"method": "r²SCAN", "program": "dft", "energy_above_hull_meV_per_atom": 114, "magnetic_order": "ferromagnetic"}, "notes_on_the_results": {"notes": ["The mean plasma frequency is 4.47 eV for the majority spin and 3.43 eV for the minority spin, which add in squares. In these sums the two spins have 0.74 and 0.50 states per eV and atom, with root-mean-square velocities of 4.44 and 4.14 × 10⁵ m/s. With one relaxation time, the current's spin polarisation is 26%, in favour of the majority spin."]}, "run_times": {"this_property": ["r²SCAN single point with band energies, 2 runs (4 atoms, 3,456 k-points, spin-polarised): 41 s (bands at 45 k-points) and 48 s (bands at 104 k-points) on 4 vCPUs (Intel Xeon).", "r²SCAN single point with band energies (4 atoms, 3,456 k-points, bands at 320 k-points, spin-polarised): 28 s on 16 vCPUs (Intel Xeon).", "BoltzTraP2, band interpolation and Boltzmann transport, 2 runs (4 atoms): 15 s (13 bands, 45 irreducible k-points) and 15 s (11 bands, 104 irreducible k-points) on 4 vCPUs (Intel Xeon).", "Together these used 15 vCPU-minutes."]}}